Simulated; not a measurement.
{"formula": "Sr3Ti2O7", "space_group": "I4/mmm", "property": "a calculation that gave no result", "of": "the paramagnet's gap, local moments and mass enhancement, from its d electrons' repulsion", "method": {"name": "DFT+DMFT, starting from the crystal as relaxed in r²SCAN", "program": "Quantum ESPRESSO 7.5", "settings": {"double_counting": "following", "bands": "pbesol", "kelvin": 600, "anion_u": true}, "in_general": "Dynamical mean-field theory solves open d shells' density–density repulsion by quantum Monte Carlo, without magnetic order, spin–orbit coupling or correlations between atoms. It starts from DFT, with a fixed U lowering anions' p levels. U is from linear response (±0.5 eV), and J 70% of the atom's. Gaps are mostly within 1 eV of measurement (Fe₂O₃'s is nearly doubled), γ within about threefold. Some Mott insulators stay metallic. This calculation starts from PBEsol's bands. In our tests its gaps on r²SCAN's and PBEsol's bands differed by up to about 0.8 eV, either way. On r²SCAN's its γ was lower in 9 of 10 metals, typically by 15%, and so further below measurement in 8. On r²SCAN's bands over a third of the high-spin oxides of Mn, Fe and Co didn't settle, and so got no values. On PBEsol's, the fluoride MnF₂'s gap is 2 to 4 eV too narrow. Quantum ESPRESSO gives the bands and U. TRIQS gives the orbitals and lattice sums, and w2dynamics the Monte Carlo, which TRIQS repeats. Our own scripts run the loop, fit the self-energy, and derive gaps, masses and γ."}, "notes": ["Its times may leave out other runs that it had begun."], "structure": {"cell": {"a": 3.902, "c": 20.343}, "sites": [["Sr", "2a", 0, 0, 0], ["Sr", "4e", 0, 0, 0.1843], ["Ti", "4e", 0, 0, 0.4024], ["O", "2b", 0, 0, 0.5], ["O", "4e", 0, 0, 0.3064], ["O", "8g", 0, 0.5, 0.0961]], "relaxed_in": "r²SCAN", "starting_structure": "a measured one from the Crystallography Open Database"}, "notes_on_the_results": {"notes": ["In PBEsol without spin, the d shell of Ti has under 0.25 states in the nearest 1.5 eV of the filled bands or of the empty ones. That is this method's cut-off, so it finds no open shell to correlate."]}, "run_times": {"this_calculation": ["Quantum ESPRESSO, PBEsol ground state with its orbital projections (12 atoms): 16 s on 16 vCPUs (AMD EPYC)."]}}